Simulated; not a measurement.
{"formula": "Y3Mg", "space_group": "P4/mmm", "property": "a calculation that gave no result", "of": {"calculation": "the spins' linear response", "settings": {"transition": "Curie", "functional": "r2SCAN"}}, "method": {"name": "the spins' linear response, for the crystal as relaxed in r²SCAN", "program": "dft"}, "notes": ["The remaining notes are on the crystal's structure and ground state.", "r²SCAN can give a metal moments that are too large, or that the real one lacks, and can choose the wrong order."], "caution": "The crystal's structure or ground state is in some doubt; see the notes after the results.", "structure": {"cell": {"a": 3.735, "c": 8.833}, "sites": [["Y", "1a", 0, 0, 0], ["Y", "2h", 0.5, 0.5, 0.2783], ["Mg", "1b", 0, 0, 0.5]], "relaxed_in": "r²SCAN", "starting_structure": "a calculated one from the Alexandria database"}, "ground_state": {"method": "r²SCAN", "program": "dft", "energy_above_hull_meV_per_atom": 31, "magnetic_order": "ferromagnetic"}, "notes_on_the_results": {"notes": ["The calculation in r²SCAN gave no ordering temperature. The response couldn't be completed, as happens where a moment dies on the finer mesh or the state is unstable, so there are no values.", "The remaining notes are on the crystal's structure and ground state.", "In its magnetic order, a distortion shifts atoms by up to 0.03 Å, which is averaged out in the structure that is given."]}, "run_times": {"this_calculation": ["r²SCAN single point (8 atoms, 72 k-points, spin-polarised, light settings): 40 s on 4 vCPUs (Intel Xeon).", "r²SCAN single point with exchange couplings, stopped by an error (8 atoms, 468 k-points, spin-polarised): 89 s on 16 vCPUs (AMD EPYC).", "Together these used 26 vCPU-minutes."]}}